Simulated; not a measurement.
{"formula": "HfV2F8", "space_group": "C2/m", "property": "Bader charges", "method": {"name": "r²SCAN+U (U = 1 eV on V), with Bader's analysis of the density", "program": "our DFT code", "known_error": "In our tests on over 100 crystals, our DFT code's and VASP's mean charges of an element differed by 0.01 e in the median, and by about 0.3 e at most, in perchlorates, where our DFT code's match a calculation with all the electrons."}, "notes": ["A Bader charge is not an oxidation state: in a salt it's usually smaller, and in an alloy it also counts how the atoms share the space.", "Our own script averages the atoms' charges, and gives any maximum of the density on a bond between two like atoms of a non-metal or metalloid to those atoms.", "The values leave out spin–orbit coupling.", "The remaining notes are on the crystal's structure and ground state.", "In our tests on five chlorides and bromides, the gap in r²SCAN with a U was up to 1.5 eV too narrow. We have tested no fluoride, whose gap may be several eV too narrow.", "r²SCAN+U can choose the wrong magnetic order, or give one to a crystal that really has none."], "values": {"mean_charges_e": {"Hf": 2.92, "V": 1.65, "F": -0.78}, "mean_basin_volumes_Å3": {"Hf": 9.8, "V": 10.6, "F": 14.3}}, "structure": {"cell": {"a": 9.569, "b": 7.087, "c": 4.289, "beta": 93.86}, "sites": [["Hf", "2a", 0, 0, 0], ["V", "4i", 0.3823, 0, 0.7372], ["F", "4i", 0.1667, 0, 0.7446], ["F", "4i", 0.3998, 0, 0.2404], ["F", "8j", 0.0986, 0.2075, 0.246]], "relaxed_in": "r²SCAN+U (U = 1 eV on V)", "starting_structure": "a calculated one from the Alexandria database"}, "ground_state": {"method": "r²SCAN+U", "program": "our DFT code", "energy_above_hull_meV_per_atom": 58, "magnetic_order": "antiferromagnetic"}, "run_times": {"this_property": ["Our DFT code, r²SCAN+U single point with Bader charges (11 atoms, 288 k-points, spin-polarised): 45 s on 16 vCPUs (AMD EPYC)."]}}